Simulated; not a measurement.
{"formula": "C6H24Cl6N3Sb", "space_group": "P-1", "property": "orbital make-up of the electronic states", "method": {"name": "r²SCAN+rVV10, with Löwdin's projections of the states", "program": "our DFT code", "known_error": "In our tests on 61 crystals, our DFT code and VASP agreed within 0.05 eV on a centre and 1 point on a share nine times in ten, but another choice of orbitals often changes a share by 10 to 60% of itself, and typically moves a centre by 0.1 eV, or by 0.3 for an early metal's d and 0.7 for a metal's p."}, "notes": ["Our DFT code projects the states on free atoms' orbitals, made orthogonal by Löwdin's method, and our own script averages over energy, so counts and shares are approximate.", "A shell's centre is the mean energy of the middle 80% of its filled states, over all its element's atoms, and its marks are the means around their 10% and 90% points. Its count includes its share of the bonds, so a formally empty shell has one too.", "What a shell has below the lowest energy that is counted, as in the 2s bands of N, O and F, is left out, so its count can be short.", "Energies are from the valence-band top, and states are counted down to −12 eV, or −17 for Sb 5s. A shell may have gaps between its marks, so its centre is a mean and needn't be a level. Weight in a distant band can pull a mark far out, and the centre too.", "The shares of the highest filled and the lowest empty state are means over any states that are degenerate with them. Those within 0.3 eV can differ, since a flatter band nearby can outweigh that state.", "The rest of the states lies in shells that aren't named, such as most elements' outer s, or in no orbital, as between the atoms.", "These states are calculated without spin–orbit coupling, which would split Sb 5p.", "The remaining notes are on the crystal's structure and ground state.", "In a crystal of molecules, the gap in r²SCAN+rVV10 was typically 35 to 45% narrower than by G₀W₀ in our tests."], "values": {"filled_shells": {"N 2p": {"electrons_per_atom": 3.9, "centre_eV": -7.61, "lower_mark_eV": -9.3, "upper_mark_eV": -4.3}, "H 1s": {"electrons_per_atom": 0.6, "centre_eV": -5.68, "lower_mark_eV": -9.9, "upper_mark_eV": -3.1}, "Sb 5s": {"electrons_per_atom": 1.9, "centre_eV": -6.96, "lower_mark_eV": -12.9, "upper_mark_eV": -0.1}, "Sb 5p": {"electrons_per_atom": 1.7, "centre_eV": -3.38, "lower_mark_eV": -3.9, "upper_mark_eV": -1.5}, "C 2p": {"electrons_per_atom": 3.1, "centre_eV": -4.72, "lower_mark_eV": -8.1, "upper_mark_eV": -3.1}, "Cl 3p": {"electrons_per_atom": 5.6, "centre_eV": -1.62, "lower_mark_eV": -3.5, "upper_mark_eV": -0.8}}, "shares_within_0.3_eV_of_the_valence_band_top_percent": {"Cl 3p": 73, "Sb 5s": 18, "Sb 5p": 6, "C 2p": 1, "the rest": 1}, "shares_within_0.3_eV_of_the_conduction_band_bottom_percent": {"Sb 5p": 56, "Cl 3p": 26, "Sb 5s": 3, "H 1s": 2, "C 2p": 1, "the rest": 11}, "shares_of_the_highest_filled_state_percent": {"Cl 3p": 75, "Sb 5s": 17, "Sb 5p": 6, "C 2p": 1, "the rest": 1}, "shares_of_the_lowest_empty_state_percent": {"Sb 5p": 53, "Cl 3p": 28, "Sb 5s": 4, "H 1s": 3, "C 2p": 1, "N 2p": 1, "the rest": 11}}, "structure": {"cell": {"a": 9.456, "b": 9.834, "c": 10.833, "alpha": 66.04, "beta": 77.92, "gamma": 77.37}, "sites": [["N", "2i", 0.0494, 0.4227, 0.3526], ["N", "2i", 0.3184, 0.0375, 0.6982], ["N", "2i", 0.4469, 0.5807, 0.6485], ["H", "2i", -0.0034, 0.6618, 0.6502], ["H", "2i", 0.0435, 0.4798, 0.8954], ["H", "2i", 0.0376, 0.509, 0.6157], ["H", "2i", 0.0713, 0.6596, 0.0176], ["H", "2i", 0.0623, 0.3241, 0.847], ["H", "2i", 0.1197, 0.3768, 0.425], ["H", "2i", 0.1828, 0.5842, 0.232], ["H", "2i", 0.1718, 0.0414, 0.8702], ["H", "2i", 0.2046, 0.4269, 0.1841], ["H", "2i", 0.2549, 0.9774, 0.679], ["H", "2i", 0.3082, 0.7756, 0.9212], ["H", "2i", 0.276, 0.5453, 0.8929], ["H", "2i", 0.2945, 0.1495, 0.637], ["H", "2i", 0.326, 0.8501, 0.0405], ["H", "2i", 0.3136, 0.3711, 0.8721], ["H", "2i", 0.3395, 0.1035, 0.8528], ["H", "2i", 0.3713, 0.6755, 0.6419], ["H", "2i", 0.3957, 0.5135, 0.6239], ["H", "2i", 0.3948, 0.3928, 0.9937], ["H", "2i", 0.4256, 0.5928, 0.2159], ["H", "2i", 0.4262, 1.0007, 0.6699], ["H", "2i", 0.4721, 0.8434, 0.9093], ["H", "2i", 0.4598, 0.4183, 0.1946], ["H", "2i", 0.4632, 0.39, 0.4243], ["Sb", "2i", 0.1725, 0.9854, 0.3533], ["C", "2i", 0.0161, 0.5958, 0.1173], ["C", "2i", 0.1254, 0.509, 0.2162], ["C", "2i", 0.2899, 0.0179, 0.8447], ["C", "2i", 0.3533, 0.8617, 0.9341], ["C", "2i", 0.361, 0.4504, 0.8924], ["C", "2i", 0.491, 0.5021, 0.7875], ["Cl", "2i", 0.0289, 0.8102, 0.3318], ["Cl", "2i", 0.1431, 0.8029, 0.6681], ["Cl", "2i", 0.2007, 0.1277, 0.1107], ["Cl", "2i", 0.2612, 0.4036, 0.5648], ["Cl", "2i", 0.3613, 0.1535, 0.3692], ["Cl", "2i", 0.3913, 0.8066, 0.3364]], "relaxed_in": "r²SCAN+rVV10", "starting_structure": "a calculated one from the Materials Project"}, "ground_state": {"method": "r²SCAN+rVV10", "program": "our DFT code", "energy_above_hull_meV_per_atom": 38, "magnetic_order": "none"}, "run_times": {"this_property": ["Our DFT code, r²SCAN+rVV10 single point with density of states (80 atoms, 3×3×3 k-mesh, 252-point k-mesh for the density of states): 6.4 min on 16 vCPUs (Intel Xeon)."]}}